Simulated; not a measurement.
{"formula": "Y3Sc2Al3O12", "space_group": "Ia-3d", "property": "Bader charges", "method": {"name": "r²SCAN, with Bader's analysis of the density", "program": "our DFT code", "known_error": "In our tests on over 100 crystals, our DFT code's and VASP's mean charges of an element differed by 0.01 e in the median, and by about 0.3 e at most, in perchlorates, where our DFT code's match a calculation with all the electrons."}, "notes": ["A Bader charge is not an oxidation state: in a salt it's usually smaller, and in an alloy it also counts how the atoms share the space.", "Our own script averages the atoms' charges, and gives any maximum of the density on a bond between two like atoms of a non-metal or metalloid to those atoms.", "The remaining notes are on the crystal's structure and ground state.", "The gap in r²SCAN is typically 20 to 30% too narrow, by our tests."], "values": {"mean_charges_e": {"Y": 2.27, "Sc": 2.12, "Al": 2.55, "O": -1.56}, "mean_basin_volumes_Å3": {"Y": 12.1, "Sc": 8.1, "Al": 3.6, "O": 14.3}}, "structure": {"cell": {"a": 12.333}, "sites": [["Y", "24c", 0.125, 0, 0.25], ["Sc", "16a", 0, 0, 0], ["Al", "24d", 0.375, 0, 0.25], ["O", "96h", 0.0315, 0.0568, 0.6568]], "relaxed_in": "r²SCAN", "starting_structure": "a calculated one from the Materials Project"}, "ground_state": {"method": "r²SCAN", "program": "our DFT code", "energy_above_hull_meV_per_atom": 0, "magnetic_order": "none"}, "run_times": {"this_property": ["Our DFT code, r²SCAN single point with Bader charges (80 atoms, 4×4×4 k-mesh): 31 s on 16 vCPUs (AMD EPYC)."]}}